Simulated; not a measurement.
{"formula": "Y3TaO7", "space_group": "P1", "property": "band gap", "method": {"name": "HSE06, without phonons or spin–orbit coupling, but for the values that name the coupling", "program": "dft"}, "notes": ["HSE06's band edges were sought on its k-mesh, at points where the ground state's bands lie at or near their edges, and where its own levels pointed to a narrower gap. So a place that symmetry doesn't fix is usually taken from those bands, and is only rough.", "The change that spin–orbit coupling makes to the gap is from HSE06 made self-consistent with it.", "Coordinates of k are in the reciprocal axes of the conventional cell."], "caution": "The crystal's structure or ground state is in some doubt; see the notes after the results.", "structure": {"cell": {"a": 5.601, "b": 7.506, "c": 8.004, "alpha": 62.66, "beta": 89.79, "gamma": 89.76}, "sites": [["Y", "1a", 0, 0, 0], ["Y", "1a", 0.0055, 0.5077, 0.9671], ["Y", "1a", 0.049, 0.6314, 0.434], ["Y", "1a", 0.4901, 0.0778, 0.1946], ["Y", "1a", 0.544, 0.5778, 0.2011], ["Y", "1a", 0.9754, 0.1373, 0.4268], ["Ta", "1a", 0.481, 0.2388, 0.6525], ["Ta", "1a", 0.5097, 0.7384, 0.6685], ["O", "1a", 0.1454, 0.2127, 0.0988], ["O", "1a", 0.1799, 0.102, 0.7272], ["O", "1a", 0.2708, 0.3647, 0.3905], ["O", "1a", 0.2716, 0.8936, 0.4853], ["O", "1a", 0.3013, 0.8144, 0.1895], ["O", "1a", 0.3671, 0.5034, 0.6472], ["O", "1a", 0.3845, 0.6544, 0.9059], ["O", "1a", 0.6253, 0.1495, 0.8928], ["O", "1a", 0.6371, 0.0105, 0.6185], ["O", "1a", 0.7238, 0.3224, 0.1764], ["O", "1a", 0.7478, 0.3969, 0.4841], ["O", "1a", 0.8082, 0.8949, 0.3174], ["O", "1a", 0.8257, 0.6308, 0.6962], ["O", "1a", 0.8944, 0.6956, 0.0894]], "relaxed_in": "r²SCAN", "starting_structure": "a calculated one from the Alexandria database"}, "values": {"band_gap_eV": 5.1, "gap_type": "indirect", "valence_top_at": "zone-boundary point k = (0, 0, 0.5)", "conduction_bottom_at": "near k = (0.48, −0.19, 0.24)", "least_direct_gap_eV": 5.16, "least_direct_gap_at": "Γ", "band_gap_with_spin_orbit_eV": 5.02, "least_direct_gap_with_spin_orbit_eV": 5.1}, "ground_state": {"method": "r²SCAN", "program": "dft", "energy_above_hull_meV_per_atom": 112, "band_gap_eV": 4.0, "band_gap_with_spin_orbit_eV": 3.9, "magnetic_order": "none"}, "notes_on_the_results": {"notes": ["The remaining notes are on the crystal's structure and ground state.", "The crystal lies 112 meV per atom above another structure of this formula, a measured one (COD 1525169) in space group C222_1."], "on_the_method": {"known_error": "In our tests on 35 oxides of early transition metals to which it gave over 4 eV, HSE06's gap was always wider than the measured one, mostly an edge of absorption, by 1.0 eV on average."}}, "run_times": {"this_property": ["HSE06 single point with band energies, 2 runs (22 atoms): 17 s (12 k-points, bands at 1 k-point) and 36 s (24 k-points, bands at 6 k-points) on 16 vCPUs (AMD EPYC).", "HSE06+SOC single point with band energies (22 atoms, 12 k-points, bands at 1 k-point): 69 s on 32 vCPUs (AMD EPYC).", "Together these used 51 vCPU-minutes."]}}